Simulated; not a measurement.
{"formula": "GaV4S8", "space_group": "F-43m", "property": "the band gap in LAK, TASK, mTASK or HLE17, semilocal stand-ins for a hybrid", "method": {"name": "a meta-GGA made for gaps, starting from the crystal as relaxed in r²SCAN", "program": "VASP 6.6.1", "settings": {"functional": "HLE17"}, "run_in": "HLE17", "in_general": "Each meta-GGA is self-consistent on the ground state's structure and magnetic order, without spin–orbit coupling. Against measured gaps, our mean signed errors for s–p semiconductors and for insulators over 4.5 eV were: TASK +0.1 and −0.5 eV, mTASK +0.4 and +0.5, LAK −0.2 and −2.4, HLE17 −0.3 and −1.7, and r²SCAN −0.6 and −2.5. All were low for oxides with empty d shells, and TASK averaged −0.7 in oxides and fluorides. VASP gives the levels, and our own scripts find the band edges. Any check in GPAW calls Libxc through a wrapper of our own for LAK and HLE17, and makes some of its PAW files afresh.", "caveats": ["The ground state's runs didn't search the filling of the open d or f shell, so a state of lower energy, perhaps with a gap, may have been missed.", "HLE17's authors scaled its exchange and correlation empirically, partly to match semiconductors' measured band gaps, and this crystal may have been among those used."]}, "values": {"band_gap_in_HLE17_in_eV": 0, "excess_of_the_least_direct_gap_over_the_band_gap_in_HLE17_in_eV": null}, "structure": {"cell": {"a": 9.703}, "sites": [["Ga", "4a", 0, 0, 0], ["V", "16e", 0.3938, 0.3938, 0.3938], ["S", "16e", 0.1357, 0.1357, 0.1357], ["S", "16e", 0.6284, 0.6284, 0.6284]], "relaxed_in": "r²SCAN", "starting_structure": "a measured one from the Crystallography Open Database"}, "notes_on_the_results": {"notes": ["Band gap in HLE17, by VASP, on the structure and in the magnetic order that r²SCAN gave: none, as the valence and conduction bands overlap, by at least 0.04 eV. It is a half-metal, with a gap of 1.14 eV in the minority spin. It keeps the ground state's symmetry and order of moments, so a gapped state with the orbitals or the charges ordered otherwise would be missed.", "Band gap in r²SCAN itself, by our DFT code in the ground state: none, as the valence and conduction bands overlap, by at least 0.31 eV.", "Moments within atomic spheres in HLE17: V 1.80 μB (r²SCAN has 1.15), S 0.16 μB (r²SCAN has 0.07)."]}, "run_times": {"this_calculation": ["VASP, HLE17 ground state and band-edge search, including its r²SCAN start (13 atoms, 5×5×5 k-mesh, spin-polarised): 18 min on 16 vCPUs (Intel Xeon)."]}}